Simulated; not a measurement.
{"formula": "K3Ce3HfS8", "space_group": "R-3m", "property": "electric field gradients and quadrupole couplings", "method": {"name": "r²SCAN+rVV10", "program": "dft", "known_error": "In our tests on 74 crystals, none a known magnet or with a U, 83 quadrupole couplings lay typically 10% from the measured ones, but small ones can be far off, and in four salts with nearly degenerate d orbitals Fe's Mössbauer splittings were mostly 1.6 to 3 times too large."}, "notes": ["The gradients are for atoms at rest. Vzz is the tensor's principal value of largest size. A coupling is the size of eQVzz/h, for the isotope's tabulated quadrupole moment Q (Stone, IAEA, INDC(NDS)-0833, 2021). A site's number counts its element's sites in the structure's order.", "Spin–orbit coupling is left out, which can move the gradients at and beside Ce and Hf. In our tests it moved some heavy elements' by next to nothing, and Bi's in Bi₂Se₃ by over half.", "The gradients are those of the magnetic state, whose order, uneven filling of the orbitals or slight distortion can give a site a gradient or an asymmetry that the structure's symmetry forbids. Where it makes a site's atoms differ, the largest is given. An NQR line leaves out the hyperfine field of that order, which would split it.", "The remaining notes are on the crystal's structure and ground state.", "r²SCAN leaves the 4f electron of trivalent Ce at the Fermi level, which can make an insulator a metal. A partly filled 4f shell has several states in r²SCAN, and a calculation can end in one that is up to 0.1 eV per atom above the lowest.", "Beside the open 4f shell of trivalent Ce, Eu or Yb, the gap in r²SCAN+rVV10 usually opens at the 4f levels, and was 4 to 8 times too narrow in our tests on five oxides.", "r²SCAN+rVV10 can choose the wrong magnetic order, or give one to a crystal that really has none."], "caution": "The crystal's structure or ground state is in some doubt; see the notes after the results.", "structure": {"cell": {"a": 8.198, "c": 22.058}, "sites": [["K", "9d", 0.5, 0, 0.5], ["Ce", "9e", 0.5, 0, 0], ["Hf", "3a", 0, 0, 0], ["S", "6c", 0, 0, 0.2629], ["S", "18h", 0.1515, 0.8485, 0.0652]], "relaxed_in": "r²SCAN+rVV10", "starting_structure": "a calculated one from the Alexandria database"}, "values": {"sites": {"K": {"Vzz_1e21_V_per_m2": -1.71, "asymmetry": 0.08, "Vzz_axis": "along c", "isotope": "39K", "quadrupole_coupling_size_MHz": 2.49, "highest_NQR_line_MHz": 1.25}, "Ce": {"Vzz_1e21_V_per_m2": null}, "Hf": {"Vzz_1e21_V_per_m2": 2.46, "asymmetry": 0.0, "isotope": "177Hf", "quadrupole_coupling_size_MHz": 201, "highest_NQR_line_MHz": 43.0}, "S1": {"Vzz_1e21_V_per_m2": 1.26, "asymmetry": 0.01, "isotope": "33S", "quadrupole_coupling_size_MHz": 2.11, "highest_NQR_line_MHz": 1.06}, "S2": {"Vzz_1e21_V_per_m2": 2.09, "asymmetry": 0.42, "isotope": "33S", "quadrupole_coupling_size_MHz": 3.51, "highest_NQR_line_MHz": 1.8}}}, "ground_state": {"method": "r²SCAN+rVV10", "program": "dft", "energy_above_hull_meV_per_atom": 23, "magnetic_order": "ferrimagnetic", "kind_of_order_is_decided_in_this_method": false}, "notes_on_the_results": {"notes": ["In 10²¹ V/m², Vzz comes out as +7.51 (asymmetry 0.05) at Ce. That isn't given as a value, since the f shell may be partly filled, and this calculation can't be relied on for which of its orbitals are filled.", "Among the atoms of K, Vzz lies along 3 different directions.", "The remaining notes are on the crystal's structure and ground state.", "The magnetic order is undecided, since the states that were compared may fill their orbitals differently."]}, "run_times": {"this_property": ["r²SCAN+rVV10 single point with electric field gradients (15 atoms, 98 k-points, spin-polarised): 73 s on 16 vCPUs (AMD EPYC)."]}}